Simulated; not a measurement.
{"material": "amorphous SiO₂/largely crystalline HfO₂ with an oxide layer of Pa", "family": "dipole layers between amorphous silica and largely crystalline hafnia", "design": {"dopant": "Pa", "codopant": null, "share": 50}, "added_cations_1e14_per_cm2": {"Pa": 7.26}, "method": "Learned potentials made this structure. NEP89 quenched the two films, and PET-MAD relaxed them, and then, with every mass set to 25 u, melted the middle of the stack at 5000 K, held it at 3200 K for 4.5 ps, cooled it to 1400 K in 9 ps and then to 100 K, and relaxed it. r²SCAN at 500 eV (PAW, Γ point, dipole correction) then relaxed it for up to 12 steps, towards 0.12 eV/Å. Atoms tagged 0 stayed where the potentials put them, and those tagged 2 moved as one body. The undoped stacks' and crystalline oxides' values were calculated beforehand in the DFT code, with the same PAW files. A threshold shift is the vacuum step of a blank, which is the same stack with a layer of HfO₂, less this stack's.", "check_against_measurements": "This method missed its check: for six elements, differences between mean shifts were 0.32 V off, where 0.25 was allowed and predicting no change gives 0.44. That supports a large change's direction, and not its size. The other quantities are unchecked. No measured shift was compared for Pa.", "limits": "There is no silicon channel, gate metal or fixed charge, and the layer was put at the interface by hand. The potentials have no explicit long-range electrostatics. PET-MAD's energies favour large dipoles more than r²SCAN's do, so it probably exaggerates differences between layers. The slab's free faces can set its gap. The melt's height is fixed by an assumed volume for each oxide, which the added thickness mostly repeats.", "note": "This is one small glass. Its step scatters from glass to glass by 0.6 to 1.2 V, depending on the layer, so only the mean of many is a prediction. A state's shares are as the DFT code divides it among the atoms, and another division would give other shares.", "zero_of_the_shifts": "The blank only adds HfO₂ to HfO₂, which should shift nothing, yet its vacuum step lies 0.26 ± 0.05 V from that of the stack with no layer, for an unknown cause. So the zero of these shifts is unsure by about that much, and those from the blank were mostly more negative than the measured ones.", "threshold_shift_of_all_cells_V": {"mean": -0.263, "standard_error": 0.056, "cells": 127, "mean_from_the_stack_with_no_layer": 0.001}, "r2SCAN": {"vacuum_step_hafnia_less_silica_eV": -1.371, "slab_gap_eV": 2.921, "highest_filled_state_shares": {"O": 0.95, "Si": 0.0, "Hf": 0.05, "Pa": 0.0}, "lowest_empty_state_shares": {"O": 0.12, "Si": 0.0, "Hf": 0.02, "Pa": 0.86}, "threshold_shift_V": -0.632, "largest_force_left_eV_per_angstrom": 0.087, "dopants": {"Pa": {"effective_coordination_number": 4.94, "oxygen_bond_angstrom": 2.16, "share_of_its_oxygens_on_Si": 0.36, "share_of_its_oxygens_on_Hf": 0.52}}, "Si_O_Si_bridges": 37, "oxygens_on_one_Si": 22, "O_O_bonds": 0}, "structure_from_the_learned_potentials": {"cell_angstrom": [10.5, 10.5, 31.0], "elements": "O O Si O Si Si Si O O O O Si O O O O O O O Si O Si O Si O Si Si O O Si O Si O O O O O Si O O Si O Si Si O O Si O O O O Si Si O O O Si O Si O O O O O O O O Si O Si Si O Hf O O Hf O Hf O O Hf O Hf O O O O O Hf Hf O O Hf O O O O Hf O O Hf O O O O O O O Hf Hf O O O O Hf O Hf O Hf Hf O O Hf Hf Hf O O Hf O O Hf O Hf O O O O Hf O Hf O O O O O O O Pa Pa O O Pa Pa Pa O Pa O O O O O O Pa O O O O O Pa O O O", "tags": "0111000110110110100101010110110110111100010001011111101100011000100111012211111112222121122112112121121111221221212222211222112122222111221121211111111111111111111111111111", "positions_angstrom": [[1.367, 3.552, 9.411], [0.124, 4.081, 11.624], [6.839, 4.945, 9.897], [4.115, 2.277, 14.028], [2.68, 0.043, 7.616], [1.785, 3.06, 7.914], [7.221, 2.867, 6.299], [6.291, 8.282, 17.15], [6.52, 9.526, 11.866], [1.906, 1.447, 7.848], [5.608, 10.141, 14.488], [9.791, 5.147, 15.651], [5.672, 4.278, 9.003], [0.009, 8.75, 14.507], [2.064, 3.14, 16.07], [3.459, 10.0, 8.962], [3.198, 4.94, 17.446], [0.466, 3.497, 6.989], [2.461, 7.602, 8.941], [7.351, 3.396, 13.828], [6.526, 1.433, 5.898], [1.123, 9.821, 13.868], [8.234, 2.994, 7.652], [7.464, 10.305, 10.841], [9.153, 5.465, 6.922], [3.454, 3.975, 16.091], [8.52, 0.145, 20.584], [6.089, 9.77, 7.132], [9.022, 10.226, 11.235], [6.389, 2.501, 11.409], [8.081, 5.749, 9.24], [0.099, 10.354, 10.9], [0.382, 1.446, 10.589], [5.876, 3.805, 6.512], [7.827, 8.297, 14.789], [8.306, 5.758, 15.576], [6.245, 6.0, 10.98], [1.055, 2.913, 10.899], [10.291, 7.312, 8.235], [7.688, 7.738, 7.71], [4.943, 3.433, 7.823], [4.009, 7.31, 18.878], [8.811, 6.591, 8.042], [9.366, 3.856, 6.769], [3.839, 0.305, 6.468], [3.84, 8.36, 11.087], [5.399, 0.698, 6.864], [2.298, 2.659, 11.917], [8.588, 5.87, 12.339], [3.489, 0.272, 16.242], [2.535, 9.006, 13.957], [9.709, 4.737, 12.782], [6.929, 5.999, 12.44], [5.242, 8.067, 8.922], [7.314, 3.738, 10.885], [8.844, 0.225, 15.078], [3.756, 8.474, 9.493], [8.5, 3.417, 5.38], [6.584, 8.789, 8.3], [4.804, 2.784, 11.424], [8.913, 3.498, 13.465], [1.533, 9.385, 7.319], [3.312, 3.668, 7.612], [7.314, 9.8, 9.348], [6.915, 1.284, 10.571], [0.505, 9.265, 9.712], [5.182, 1.82, 8.055], [9.089, 9.14, 15.286], [2.139, 7.837, 16.669], [3.727, 2.068, 12.456], [1.046, 8.33, 8.498], [0.851, 10.033, 12.292], [8.474, 9.643, 24.086], [4.976, 0.578, 25.613], [9.767, 3.694, 16.369], [0.443, 7.827, 17.857], [1.159, 9.556, 21.929], [8.708, 1.755, 16.304], [4.794, 6.761, 21.452], [9.864, 1.081, 20.713], [1.418, 0.015, 20.106], [10.221, 5.511, 23.804], [1.469, 4.392, 24.09], [3.224, 0.255, 23.801], [3.222, 5.502, 23.795], [1.374, 6.326, 18.918], [10.224, 0.26, 23.793], [4.683, 3.077, 16.668], [10.461, 2.916, 21.498], [6.724, 6.978, 25.186], [1.472, 0.577, 25.614], [4.643, 3.029, 19.646], [1.59, 1.179, 16.677], [1.469, 3.019, 25.564], [9.303, 8.651, 16.875], [3.854, 0.462, 12.226], [4.969, 3.02, 25.568], [8.465, 5.397, 20.169], [3.221, 2.976, 23.608], [2.613, 6.492, 12.89], [6.493, 2.924, 21.448], [8.471, 5.831, 25.62], [7.176, 1.074, 20.684], [1.797, 1.757, 21.116], [1.486, 4.067, 22.022], [5.044, 4.198, 22.005], [10.222, 8.234, 23.607], [6.723, 8.232, 23.603], [6.473, 7.782, 21.53], [10.223, 6.981, 25.192], [4.973, 5.829, 25.609], [10.114, 4.102, 19.836], [10.224, 2.984, 23.606], [8.507, 6.845, 21.598], [3.224, 6.976, 25.183], [3.223, 8.228, 23.599], [10.224, 1.727, 25.188], [6.725, 0.259, 23.796], [6.724, 1.725, 25.191], [3.32, 3.151, 21.398], [7.011, 4.046, 19.803], [8.474, 0.577, 25.614], [1.473, 9.642, 24.085], [3.223, 1.725, 25.192], [10.219, 8.074, 21.571], [4.82, 1.633, 21.657], [8.472, 8.272, 25.559], [5.133, 0.06, 20.425], [4.972, 8.27, 25.557], [8.475, 3.019, 25.562], [4.972, 4.387, 24.089], [6.724, 5.507, 23.798], [8.473, 4.394, 24.091], [5.213, 9.368, 22.022], [0.565, 8.58, 19.776], [8.559, 9.55, 21.847], [1.475, 8.271, 25.558], [4.974, 9.641, 24.085], [3.245, 9.673, 20.172], [7.709, 8.224, 18.518], [1.475, 5.83, 25.615], [6.833, 6.614, 19.664], [6.718, 2.98, 23.61], [8.498, 3.894, 21.88], [0.021, 5.306, 14.117], [6.474, 9.032, 19.963], [7.016, 1.053, 17.013], [3.886, 9.022, 17.48], [6.417, 6.825, 15.471], [3.083, 4.899, 20.178], [1.174, 6.732, 21.736], [5.4, 1.354, 15.637], [5.012, 4.932, 18.904], [4.678, 9.112, 12.86], [0.358, 6.016, 16.542], [1.233, 4.331, 18.267], [10.242, 1.223, 17.356], [7.202, 2.932, 15.337], [5.933, 5.511, 17.172], [6.755, 2.171, 12.965], [9.215, 6.798, 18.779], [6.547, 4.77, 13.488], [2.351, 6.797, 14.68], [3.694, 5.036, 14.935], [6.137, 7.177, 13.208], [4.933, 0.01, 18.384], [1.788, 2.424, 18.546], [8.738, 9.807, 19.236], [2.883, 7.179, 20.746], [4.432, 7.72, 15.325], [1.689, 10.012, 18.034], [1.134, 0.621, 14.808]]}, "structure_after_r2SCAN": {"cell_angstrom": [10.5, 10.5, 31.0], "elements": "O O Si O Si Si Si O O O O Si O O O O O O O Si O Si O Si O Si Si O O Si O Si O O O O O Si O O Si O Si Si O O Si O O O O Si Si O O O Si O Si O O O O O O O O Si O Si Si O Hf O O Hf O Hf O O Hf O Hf O O O O O Hf Hf O O Hf O O O O Hf O O Hf O O O O O O O Hf Hf O O O O Hf O Hf O Hf Hf O O Hf Hf Hf O O Hf O O Hf O Hf O O O O Hf O Hf O O O O O O O Pa Pa O O Pa Pa Pa O Pa O O O O O O Pa O O O O O Pa O O O", "tags": "0111000110110110100101010110110110111100010001011111101100011000100111012211111112222121122112112121121111221221212222211222112122222111221121211111111111111111111111111111", "positions_angstrom": [[1.367, 3.552, 9.411], [0.152, 4.09, 11.618], [6.839, 4.948, 9.896], [4.143, 2.333, 14.023], [2.68, 0.043, 7.616], [1.785, 3.06, 7.914], [7.221, 2.867, 6.299], [6.318, 8.236, 17.156], [6.49, 9.56, 11.858], [1.906, 1.447, 7.848], [5.59, 10.194, 14.452], [9.815, 5.186, 15.648], [5.672, 4.278, 9.003], [0.043, 8.757, 14.522], [2.108, 3.161, 16.088], [3.459, 10.0, 8.962], [3.243, 4.912, 17.511], [0.466, 3.497, 6.989], [2.461, 7.602, 8.941], [7.4, 3.423, 13.822], [6.526, 1.433, 5.898], [1.144, 9.843, 13.88], [8.234, 2.994, 7.652], [7.47, 10.308, 10.838], [9.153, 5.465, 6.922], [3.498, 4.002, 16.133], [8.587, 0.062, 20.599], [6.089, 9.77, 7.132], [9.025, 10.212, 11.24], [6.409, 2.51, 11.407], [8.081, 5.749, 9.24], [0.102, 10.355, 10.903], [0.386, 1.447, 10.594], [5.876, 3.805, 6.512], [7.856, 8.299, 14.853], [8.33, 5.79, 15.594], [6.257, 6.004, 10.99], [1.067, 2.911, 10.895], [10.291, 7.312, 8.235], [7.688, 7.738, 7.71], [4.943, 3.433, 7.823], [4.023, 7.286, 18.912], [8.811, 6.591, 8.042], [9.366, 3.856, 6.769], [3.839, 0.305, 6.468], [3.85, 8.404, 11.09], [5.399, 0.698, 6.864], [2.315, 2.665, 11.908], [8.627, 5.887, 12.32], [3.596, 0.326, 16.321], [2.553, 9.023, 13.969], [9.749, 4.756, 12.773], [6.973, 6.029, 12.434], [5.242, 8.067, 8.922], [7.327, 3.748, 10.882], [8.897, 0.226, 15.129], [3.756, 8.474, 9.493], [8.5, 3.417, 5.38], [6.584, 8.789, 8.3], [4.825, 2.783, 11.423], [8.957, 3.518, 13.46], [1.533, 9.385, 7.319], [3.312, 3.668, 7.612], [7.314, 9.8, 9.348], [6.944, 1.298, 10.573], [0.505, 9.265, 9.712], [5.182, 1.82, 8.055], [9.131, 9.138, 15.327], [2.182, 7.89, 16.702], [3.741, 2.081, 12.455], [1.046, 8.33, 8.498], [0.852, 10.052, 12.307], [8.543, 9.527, 24.099], [5.045, 0.463, 25.626], [9.817, 3.749, 16.402], [0.487, 7.788, 17.883], [1.254, 9.423, 21.954], [8.768, 1.781, 16.33], [4.862, 6.627, 21.454], [9.934, 0.988, 20.739], [1.506, -0.071, 20.168], [10.29, 5.395, 23.817], [1.538, 4.276, 24.103], [3.293, 0.139, 23.814], [3.291, 5.387, 23.808], [1.413, 6.289, 18.932], [10.293, 0.144, 23.806], [4.741, 3.105, 16.668], [10.527, 2.835, 21.506], [6.792, 6.863, 25.199], [1.54, 0.461, 25.627], [4.707, 3.018, 19.65], [1.68, 1.193, 16.72], [1.538, 2.904, 25.577], [9.371, 8.638, 16.9], [3.858, 0.471, 12.257], [5.037, 2.905, 25.581], [8.529, 5.303, 20.179], [3.29, 2.861, 23.621], [2.677, 6.567, 12.944], [6.56, 2.834, 21.446], [8.54, 5.715, 25.633], [7.238, 0.975, 20.736], [1.869, 1.685, 21.111], [1.549, 3.973, 22.031], [5.119, 4.097, 22.021], [10.291, 8.118, 23.62], [6.791, 8.116, 23.616], [6.529, 7.65, 21.558], [10.292, 6.865, 25.205], [5.042, 5.714, 25.622], [10.193, 4.044, 19.851], [10.293, 2.868, 23.619], [8.559, 6.744, 21.617], [3.292, 6.86, 25.196], [3.292, 8.113, 23.612], [10.293, 1.612, 25.201], [6.793, 0.144, 23.809], [6.793, 1.61, 25.204], [3.379, 3.105, 21.381], [7.084, 3.956, 19.792], [8.543, 0.462, 25.627], [1.542, 9.527, 24.098], [3.292, 1.61, 25.205], [10.268, 7.977, 21.583], [4.867, 1.554, 21.631], [8.541, 8.157, 25.572], [5.205, -0.054, 20.481], [5.041, 8.155, 25.57], [8.544, 2.903, 25.574], [5.041, 4.272, 24.102], [6.793, 5.391, 23.811], [8.542, 4.279, 24.104], [5.262, 9.233, 22.046], [0.576, 8.56, 19.784], [8.637, 9.459, 21.849], [1.544, 8.155, 25.571], [5.043, 9.526, 24.098], [3.322, 9.568, 20.201], [7.741, 8.159, 18.536], [1.544, 5.714, 25.628], [6.877, 6.5, 19.674], [6.787, 2.865, 23.623], [8.564, 3.811, 21.887], [0.049, 5.332, 14.115], [6.542, 8.91, 20.007], [7.051, 1.117, 16.999], [3.946, 9.022, 17.526], [6.417, 6.834, 15.46], [3.158, 4.91, 20.221], [1.189, 6.611, 21.676], [5.452, 1.405, 15.604], [5.113, 4.887, 18.916], [4.678, 9.121, 12.869], [0.412, 6.057, 16.511], [1.236, 4.33, 18.239], [10.317, 1.28, 17.372], [7.256, 2.951, 15.328], [5.977, 5.517, 17.175], [6.783, 2.209, 12.968], [9.264, 6.74, 18.802], [6.606, 4.812, 13.509], [2.352, 6.834, 14.722], [3.713, 5.093, 14.998], [6.2, 7.215, 13.213], [5.038, -0.066, 18.44], [1.885, 2.487, 18.573], [8.74, 9.765, 19.218], [2.951, 7.107, 20.79], [4.448, 7.744, 15.325], [1.804, 10.056, 18.082], [1.19, 0.622, 14.851]]}, "run_times": ["melt and quench of 2 cells with the learned potential PET-MAD, 64 runs (172 atoms): 2,159 to 5,336 s each on 4 vCPUs (AMD EPYC, Intel Xeon).", "r²SCAN relaxation, 128 runs (172 atoms): 265 to 5,356 s each on 16 vCPUs (AMD EPYC, Intel Xeon).", "HSE06 single point, 4 runs (172 atoms): 489 to 1,378 s each on 16 vCPUs (AMD EPYC, Intel Xeon)."]}